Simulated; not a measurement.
{"formula": "CoNi5Zn4", "space_group": "P4/mmm", "property": "optical response and colour of a metal", "method": {"name": "r²SCAN", "program": "dft", "known_error": "In our tests on 21 metals, its reflectance near 633 nm missed the measured one by 4 percentage points in the median, but by 19 to 28 in copper, TiN and AuAl₂, and in an earlier test by 38 in VN."}, "notes": ["The spectrum is that of independent particles, without local fields or spin–orbit coupling. The free electrons' damping isn't calculated, but taken as 0.1 eV. The transitions between bands are smeared by 0.1 eV, and their lifetimes, which would smooth peaks and dips, are left out.", "A reflectance is a flat surface's at normal incidence, and the colour is that of its mirror reflection in daylight. They and ε are means over polarisations. The film is free-standing and has that mean ε, and the sunlight is AM1.5G. The sphere is far smaller than the wavelength, and a value for a range is a mean over photon energy.", "These are the figures of the magnetic order that is given, and can change much with that order. The plasma energy and colour can be far off if the moments are false.", "The lowest plasmon is taken as the first energy at which ε₁ rises through zero with an ε₂ under 2, or under 5 if that zero is sharp. The strongest peak of energy loss can lie far higher. Over 8 eV ε₁ often grazes zero, so the plasmon can be many eV wide, and another zero could have counted. Its energy hasn't been tested against measurement.", "The remaining notes are on the crystal's structure and ground state.", "r²SCAN puts the magnetic metals Cr, Fe and Co too low in energy beside many of their compounds, so one that has been made can seem unstable, most of all where that element is among its competing phases.", "r²SCAN can give a metal moments that are too large, or that the real one lacks, and can choose the wrong order."], "caution": "The crystal's structure or ground state is in some doubt; see the notes after the results.", "values": {"unscreened_plasma_energy_of_free_electrons_eV": 5.44, "least_unscreened_plasma_energy_over_polarisations_eV": 5.21, "polarisation_of_plasmon_and_onset": "along c", "lowest_plasmon_eV": 11.53, "interband_onset_eV": null, "reflectance_percent": {"450 nm": 52, "550 nm": 61, "633 nm": 65, "650 nm": 66}, "permittivity_at_633_nm": {"ε1": -10, "ε2": 17}, "interband_ε2": {"0.5 eV": 86, "0.75 eV": 50, "1 eV": 37, "1.25 eV": 30, "1.5 eV": 24, "2 eV": 16, "3 eV": 8.7, "5 eV": 7.1}, "plasmonic_quality_−ε1/ε2_at_633_nm": 0.6, "colour_CIELAB": {"L*": 83, "a*": -1, "b*": 9, "C*": 9}, "sunlight_absorbed_by_an_opaque_piece_percent": 33, "daylight_through_a_10_nm_film_percent": 29, "width_of_hyperbolic_range_eV": 0.0, "absorption_of_a_small_sphere_in_water_um2_per_um3": {"400 to 700 nm": 22, "700 to 1350 nm": 4.1}, "mean_interband_ε2_from_800_to_2500_nm": 41}, "structure": {"cell": {"a": 2.618, "c": 16.633}, "sites": [["Co", "1a", 0, 0, 0], ["Ni", "1d", 0.5, 0.5, 0.5], ["Ni", "2h", 0.5, 0.5, 0.0958], ["Ni", "2h", 0.5, 0.5, 0.2995], ["Zn", "2g", 0, 0, 0.1991], ["Zn", "2g", 0, 0, 0.3998]], "relaxed_in": "r²SCAN", "starting_structure": "a calculated one from the Alexandria database"}, "ground_state": {"method": "r²SCAN", "program": "dft", "energy_above_hull_meV_per_atom": 28, "magnetic_order": "ferromagnetic", "kind_of_order_is_decided_in_this_method": false}, "notes_on_the_results": {"notes": ["The free electrons' plasma energy is 5.44 eV (5.2 across c and 5.9 along c). The plasmon is given for light polarised along c, where the crystal conducts best. With the transitions between bands, the lowest plasmon lies at 11.53 eV, where that polarisation's ε₁ rises through zero and ε₂, with the free electrons' part, is 1.7.", "Up to 8 eV, the mean ε₂ of the transitions between bands has a local peak of 13 at 4.2 eV. For light polarised along c, the ε₂ of the transitions between bands is already over 1 at 0.3 eV, the lowest energy that is looked at, so no onset is given. A clear window, in which it stays under 1 just above the plasmon, is looked for only where the plasmon lies under 5 eV.", "At 633 nm, depending on the polarisation, it reflects 63% across c and 69% along c, a contrast of 6 points.", "The absorption of a small sphere of it in water has no strong, clear peak between 0.5 and 5 eV, but rises to 75 μm² per μm³ by 5 eV. The sphere's plasmon needs ε₁ near −3.5 and a small ε₂.", "From 3.25 eV to 4.22 eV, ε₁ is negative for one polarisation and positive for another. But to count as hyperbolic it has to be larger in size than ε₂ in both, and no such range is 0.05 eV wide. Within that stretch it comes nearest at 3.72 eV, where ε is 2.5 + 8.3i across c and −2.8 + 9.2i along c.", "The remaining notes are on the crystal's structure and ground state.", "The magnetic order is undecided, since the lowest states are too close to rank with confidence."]}, "run_times": {"this_property": ["r²SCAN single point with independent-particle optics (10 atoms, 784 k-points, 150 bands, k·p interpolation between the k-points, spin-polarised): 7.1 min on 4 vCPUs (AMD EPYC)."]}}